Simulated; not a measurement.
{"formula": "Sc6AlSb2", "space_group": "P-62m", "property": "Bader charges", "method": {"name": "r²SCAN, with Bader's analysis of the density", "program": "our DFT code", "known_error": "In our tests on over 100 crystals, our DFT code's and VASP's mean charges of an element differed by 0.01 e in the median, and by about 0.3 e at most, in perchlorates, where our DFT code's match a calculation with all the electrons."}, "notes": ["A Bader charge is not an oxidation state: in a salt it's usually smaller, and in an alloy it also counts how the atoms share the space.", "Our own script averages the atoms' charges, and gives any maximum of the density on a bond between two like atoms of a non-metal or metalloid to those atoms.", "Electrons between the atoms, as in an electride, count as an atom's unless the density has a maximum there.", "The values leave out spin–orbit coupling.", "The remaining notes are on the crystal's structure and ground state.", "r²SCAN can give a metal moments that are too large, or that the real one lacks, and can choose the wrong order."], "structure": {"cell": {"a": 7.587, "c": 4.208}, "sites": [["Sc", "3f", 0.4058, 0, 0], ["Sc", "3g", 0.7581, 0, 0.5], ["Al", "1a", 0, 0, 0], ["Sb", "2d", "1/3", "2/3", 0.5]], "relaxed_in": "r²SCAN", "starting_structure": "a calculated one from the Alexandria database"}, "values": {"mean_charges_e": {"Sc": 1.23, "Al": -2.86, "Sb": -2.27}, "mean_basin_volumes_Å3": {"Sc": 14.8, "Al": 38.2, "Sb": 41.4}}, "ground_state": {"method": "r²SCAN", "program": "our DFT code", "energy_above_hull_meV_per_atom": 28, "magnetic_order": "ferromagnetic"}, "run_times": {"this_property": ["Our DFT code, r²SCAN single point with Bader charges (9 atoms, 576 k-points, spin-polarised): 2.0 min on 4 vCPUs (AMD EPYC)."]}}